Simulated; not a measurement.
{"formula": "Na10EuSn12", "space_group": "I-43m", "property": "magnetocrystalline anisotropy and orbital moments", "method": {"name": "r²SCAN with spin–orbit coupling, by second variation with a local stand-in for r²SCAN's exchange–correlation kernel in the spins' response", "program": "dft", "known_error": "On insulators of Gd and Eu in our tests, the results that passed our checks missed the measured anisotropy by up to 0.4 meV for each such atom."}, "notes": ["The finest k-mesh has 27 points, with 725 empty bands and a smearing of 0.05 eV.", "No self-consistent runs were made, and second variation alone can be far off for an f shell.", "In the calculated order, spins are opposed in all of the Eu–Eu pairs at 9.73 Å and in none at 11.23 Å. The real crystal's pattern can be another.", "The remaining notes are on the crystal's structure and ground state.", "r²SCAN puts Eu's filled 4f levels too high, which narrows the gap of a compound of divalent Eu or closes it, and its volume can be 5% too small.", "With spin–orbit coupling a gap in r²SCAN is usually too narrow, so it needn't be nearer the real one than the gap without.", "r²SCAN can choose the wrong magnetic order, or give one to a crystal that really has none."], "caution": "The crystal's structure or ground state is in some doubt; see the notes after the results.", "values": {"anisotropy_constant_MJ_per_m3": null}, "structure": {"cell": {"a": 11.233}, "sites": [["Na", "8c", 0.1942, 0.1942, 0.1942], ["Na", "12d", 0.25, 0.5, 0], ["Eu", "2a", 0, 0, 0], ["Sn", "24g", 0.0912, 0.0912, 0.7211]], "relaxed_in": "r²SCAN", "starting_structure": "a measured one from the Crystallography Open Database"}, "ground_state": {"method": "r²SCAN", "program": "dft", "energy_above_hull_meV_per_atom": 0, "magnetic_order": "antiferromagnetic"}, "notes_on_the_results": {"notes": ["None of the figures below is given as a value, since in r²SCAN Eu's f shell has an orbital moment of 0.13 μB against its spin, so it isn't just half filled, and semilocal functionals misjudge f levels that lie so near the Fermi level.", "Spin–orbit coupling is added to the collinear state by second variation. In r²SCAN the spin moments within atomic spheres are Eu ±6.88 μB. Without spin–orbit coupling, and on a rough k-mesh, the gap is about 0.7 eV.", "Orbital moments within atomic spheres, in second variation, with the spins along a, and positive where parallel to the atom's spin: Eu −0.128 μB.", "The remaining notes are on the crystal's structure and ground state.", "The spins lie 9.7 Å or more apart and hardly couple, so they would be paramagnetic at all but the lowest temperatures.", "The ground state's band edges weren't searched for again with spin–orbit coupling, so its gap with that may be too wide.", "At its size, the gap in r²SCAN is typically 20 to 40% too narrow, by our tests, and can be under half the real one."]}, "run_times": {"this_property": ["r²SCAN single point with force-theorem magnetic anisotropy (46 atoms, 3×3×3 k-mesh, spin-polarised): 11 min on 16 vCPUs (AMD EPYC)."]}}